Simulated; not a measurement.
{"series": "Core levels of the products of the adsorption of the chlorosilanes on bare diamond(100), with symmetric dimers (2×1)", "what_changes": "the number of Cl", "about": "These values are gathered from the members' own records, and the series may have further members that aren't given here. A pair of members is compared in the methods that have both. The methods disagree on it if two put it in opposite orders, each by more than any stated margin, and it's otherwise too close to tell if one is within that margin. Signs are counted likewise. A percentage is null where the mean size is within the margin. Agreement between methods doesn't show that they're right.", "quantities": [{"quantity": "Si 2p3/2 binding energy from the clean face's vacuum level, in eV", "methods_and_checks": ["Plane-wave PAW DFT in VASP 6.6.1, as the difference of total energies with and without a core hole, corrected on a surface for the hole's periodic images. Each functional takes the same structure, which r²SCAN+rVV10 in our DFT code relaxed, mostly from a learned potential's proposal. Each element's binding energies are tied to one measured line, so the functionals' agreement on their size shows little, and it's their changes between members that test them. The runs have a frozen core, and on our test molecules r²SCAN's 2p shifts of Al, Si, P and S were on average 6 to 7% larger than all-electron PySCF's, by up to 0.6 eV, and some metals' were off by as large a share or more. A small shift whose initial- and final-state parts nearly cancel can be off by a larger one. A member with unlike atoms of an element gives the sort that its note names. Unless the quantity names an element, that atom can be of another element from one member to the next, as the one that binds comes first. Outside metals each face has its own zero, its vacuum level, so a change of binding energy between faces includes that of their potentials, and spectra wouldn't show it as it stands. Members can differ in their site and coverage, and their own records have the known errors."], "members": [{"member": "SiH4", "note": "2p3/2 of Si in SiH3, bonded to 3 H, and to C of the surface; its sort is unchecked against measurements", "r²SCAN": 105.93, "HSE06": 105.95, "PBEsol": 105.9}, {"member": "SiCl4", "note": "2p3/2 of Si in Cl3Si, bonded to 3 Cl, and to C of the surface; its sort is unchecked against measurements", "r²SCAN": 108.39, "HSE06": 108.47, "PBEsol": 108.23}], "agreement": {"margin": 0.1, "all methods": {"on_each_member's_sign": {"agree": 2, "disagree": 0}, "on_each_pair's_order": {"agree": 1, "disagree": 0}}, "HSE06 against r²SCAN": {"on_each_member's_sign": {"agree": 2, "disagree": 0}, "on_each_pair's_order": {"agree": 1, "disagree": 0}, "mean_difference": 0.05, "mean_absolute_difference_as_percent_of_the_mean_size": 0.0, "mean_absolute_difference_in_changes_between_members_as_percent_of_their_mean_size": 2.4}, "PBEsol against r²SCAN": {"on_each_member's_sign": {"agree": 2, "disagree": 0}, "on_each_pair's_order": {"agree": 1, "disagree": 0}, "mean_difference": -0.095, "mean_absolute_difference_as_percent_of_the_mean_size": 0.1, "mean_absolute_difference_in_changes_between_members_as_percent_of_their_mean_size": 5.3}}}, {"quantity": "shift of the named atom's line from the free molecule's, in eV", "methods_and_checks": ["Plane-wave PAW DFT in VASP 6.6.1, as the difference of total energies with and without a core hole, corrected on a surface for the hole's periodic images. Each functional takes the same structure, which r²SCAN+rVV10 in our DFT code relaxed, mostly from a learned potential's proposal. Each element's binding energies are tied to one measured line, so the functionals' agreement on their size shows little, and it's their changes between members that test them. The runs have a frozen core, and on our test molecules r²SCAN's 2p shifts of Al, Si, P and S were on average 6 to 7% larger than all-electron PySCF's, by up to 0.6 eV, and some metals' were off by as large a share or more. A small shift whose initial- and final-state parts nearly cancel can be off by a larger one. A member with unlike atoms of an element gives the sort that its note names. Unless the quantity names an element, that atom can be of another element from one member to the next, as the one that binds comes first. Outside metals each face has its own zero, its vacuum level, so a change of binding energy between faces includes that of their potentials, and spectra wouldn't show it as it stands. Members can differ in their site and coverage, and their own records have the known errors."], "members": [{"member": "SiH4", "note": "2p3/2 of Si in SiH3, bonded to 3 H, and to C of the surface; counted from free SiH4's Si bonded to 4 H; its sort is unchecked against measurements", "r²SCAN": -1.17, "HSE06": -1.15, "PBEsol": -1.2}, {"member": "SiCl4", "note": "2p3/2 of Si in Cl3Si, bonded to 3 Cl, and to C of the surface; counted from free SiCl4's Si bonded to 4 Cl; its sort is unchecked against measurements", "r²SCAN": -1.81, "HSE06": -1.81, "PBEsol": -1.75}], "agreement": {"margin": 0.1, "all methods": {"on_each_member's_sign": {"agree": 2, "disagree": 0}, "on_each_pair's_order": {"agree": 1, "disagree": 0}}, "HSE06 against r²SCAN": {"on_each_member's_sign": {"agree": 2, "disagree": 0}, "on_each_pair's_order": {"agree": 1, "disagree": 0}, "mean_difference": 0.01, "mean_absolute_difference_as_percent_of_the_mean_size": 0.7, "mean_absolute_difference_in_changes_between_members_as_percent_of_their_mean_size": 3.1}, "PBEsol against r²SCAN": {"on_each_member's_sign": {"agree": 2, "disagree": 0}, "on_each_pair's_order": {"agree": 1, "disagree": 0}, "mean_difference": 0.015, "mean_absolute_difference_as_percent_of_the_mean_size": 3.0, "mean_absolute_difference_in_changes_between_members_as_percent_of_their_mean_size": 14.1}}}, {"quantity": "shift from the substrate's own line, of a surface atom that the species has changed, in eV", "methods_and_checks": ["Plane-wave PAW DFT in VASP 6.6.1, as the difference of total energies with and without a core hole, corrected on a surface for the hole's periodic images. Each functional takes the same structure, which r²SCAN+rVV10 in our DFT code relaxed, mostly from a learned potential's proposal. Each element's binding energies are tied to one measured line, so the functionals' agreement on their size shows little, and it's their changes between members that test them. The runs have a frozen core, and on our test molecules r²SCAN's 2p shifts of Al, Si, P and S were on average 6 to 7% larger than all-electron PySCF's, by up to 0.6 eV, and some metals' were off by as large a share or more. A small shift whose initial- and final-state parts nearly cancel can be off by a larger one. A member with unlike atoms of an element gives the sort that its note names. Unless the quantity names an element, that atom can be of another element from one member to the next, as the one that binds comes first. Outside metals each face has its own zero, its vacuum level, so a change of binding energy between faces includes that of their potentials, and spectra wouldn't show it as it stands. Members can differ in their site and coverage, and their own records have the known errors."], "members": [{"member": "SiH4", "note": "1s of surface C bonded to 3 C, and to Si of the species; its sort is unchecked against measurements", "r²SCAN": -0.82, "HSE06": -0.78, "PBEsol": -0.78}, {"member": "SiCl4", "note": "1s of surface C bonded to 3 C, and to Cl of the species; its sort is unchecked against measurements", "r²SCAN": 1.01, "HSE06": 1.09, "PBEsol": 0.96}], "agreement": {"margin": 0.1, "all methods": {"on_each_member's_sign": {"agree": 2, "disagree": 0}, "on_each_pair's_order": {"agree": 1, "disagree": 0}}, "HSE06 against r²SCAN": {"on_each_member's_sign": {"agree": 2, "disagree": 0}, "on_each_pair's_order": {"agree": 1, "disagree": 0}, "mean_difference": 0.06, "mean_absolute_difference_as_percent_of_the_mean_size": 6.6, "mean_absolute_difference_in_changes_between_members_as_percent_of_their_mean_size": 2.2}, "PBEsol against r²SCAN": {"on_each_member's_sign": {"agree": 2, "disagree": 0}, "on_each_pair's_order": {"agree": 1, "disagree": 0}, "mean_difference": -0.005, "mean_absolute_difference_as_percent_of_the_mean_size": 4.9, "mean_absolute_difference_in_changes_between_members_as_percent_of_their_mean_size": 4.9}}}]}